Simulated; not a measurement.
{"title": "the first reaction of H• near the Si–Si back bond of (*Ge)(*GeCl)(*Si)SiCl, on Si₀.₅Ge₀.₅(100)-(2×1), with one Cl on each dimer atom", "sort": "an etchant's first reaction at a bond", "process": "chemical etching, by neutral molecules or atoms in a vacuum, with no ions, light or solvent", "equation": "the surface + H(g) → H (on its neighbour Si42), with the surface's Si37–Si42 parted", "notation": "A star marks an atom that is bound to the rest of the solid, a dot a dangling bond, and (g) one molecule or atom in the gas.", "surface": "Si₀.₅Ge₀.₅(100)-(2×1), with one Cl on each dimer atom.", "molecules": ["H, hydrogen atom"], "method": {"slab": "The slab was cut from the bulk crystal, with 7 atomic layers and an H-capped back. The lowest 2 layers and their H are held. For this record DFT relaxed all but the 32 held atoms of the slab's 80 (Ge₂₈Si₂₈H₁₆Cl₈), in a periodic cell of 11.07 by 11.07 Å at 90° (1.22 nm²) that is 25 Å high.", "dft": "Plane-wave PAW DFT, with a cutoff of 510 eV (around which the plane waves fade out), a 2×2 mesh of k-points shifted from Γ by 0.5 and 0.5 of a step, Gaussian smearing of 0.01 eV and a dipole correction. Each gas is one molecule in a box, at the same cutoff. Structures were converged on r²SCAN+rVV10's own forces, to 0.03 eV/Å unless a doubt says otherwise, by our optimiser, in which a learned potential only chooses the next point. Each energy is then a single point with a search for lower electronic states, magnetic ones included. The values in HSE06-D3(BJ), rev-vdW-DF2 and RPBE are such single points on r²SCAN+rVV10's structures, and not those methods' own minima or saddles. RPBE has no dispersion term, so can put a state that dispersion binds, as it does a large adsorbed molecule, far too high.", "search": "Paths were searched with the potential PET-MAD (PET-MAD-S 1.6, learned from r²SCAN without spin), with D3(BJ) added. From 2 choices of reacting atoms it relaxed 80 poses with the bonds half made, tried to climb from 11 of them to saddles, and drove the bonds from 26 other starts, and found 0 paths. The choices were of these sorts: at the reacting atom; at its neighbour. 2 of the lowest paths were then tried in DFT. The record gives one that runs downhill from the gas if there is one, and otherwise the lowest, preferring those without side reactions. Each saddle has a negative curvature in DFT, and was followed down on both sides. A lower path, or another reaction altogether, may exist. Any barrier between the gas and the path's start wasn't searched for in DFT. Beside those counts, a second search from 29 new starts, with another learned potential, offered DFT two further paths. The path that is given came from it. Paths that begin after some other reaction were refused.", "clusters": "A value “on a cluster” is the slab's in HSE06-D3(BJ), plus the named method's less HSE06-D3(BJ)'s on H19Ge4Si6, which is cut from each structure around the reacting atoms, with H on its 18 cut bonds. A gas is its own cluster. Those runs are the DFT code's, all-electron and scalar-relativistic, with the functionals in x2c-TZVPPall with added diffuse functions, and with no counterpoise correction. Whatever the cluster leaves out, such as most of a molecule's binding by dispersion, stays the hybrid's. As a test of the cut, the change from r²SCAN+rVV10 to HSE06-D3(BJ) in the reaction energy differs by 0.02 eV between cluster and slab, or 2% of that value.", "zero_point_terms": "They are harmonic, from the vibrations of 6 atoms at and around the reacting bonds, with all the others held.", "warnings": "The optimiser's points go through the program's interface for dynamics, which can warn of a trajectory's energy whenever the search jumps to an unrelated structure. A real change of electronic state at a given structure shows against its single point, and is then listed as a doubt."}, "known_errors": ["For five abstractions of H from silanes and germane by H or Br atoms in the gas, whose measured activation energies are 0.03 to 0.22 eV, r²SCAN+rVV10 and HSE06-D3(BJ) gave no barrier, and CCSD(T) on r²SCAN+rVV10's paths was 67% too low, so all missed our mark. The highest step of one atom's removal didn't predict the measured activation energies of eight whole etches of Si and SiO₂, and missed our mark. Three of those, all by halogens or their atoms, had a stage for which no path to a stable product was found, and the other five were off by 0.8 eV on average (about 80%).", "In a random 44 steps with a whole barrier, a harder search from another seed moved that by a mean 0.04 eV (3%), and lowered no highest saddle by over 0.05 eV, but in two it found only a barrier 0.3 or 0.5 eV (5 or 48%) higher. Of eight with a partial or stray path, it lowered one by 1.05 eV (75% of those barriers' mean). Of 11 with no barrier, it gave a saddle in one. ", "Energies are electronic ones, extrapolated to no smearing, with no zero-point, thermal or entropy terms and no spin–orbit coupling. They hold for this slab and coverage, and the slab's size wasn't varied for this case.", "Only this bond was searched, so the etchant may react more easily at another. "], "doubts": ["Semilocal DFT spreads an unpaired electron too widely, which usually lowers a radical's barriers, and can remove them.", "The alloy is one random arrangement, with each layer half Ge and every dimer Si–Ge, whereas Ge gathers at a real face.", "Some of these results are doubtful; see the notes after them."], "reacting_bonds": {"mechanism_searched": "A search for the cleavage of just this bond found no path from the whole etchant and surface. So this one asked only for the radical's binding to either of its atoms, and the equation tells what followed.", "how_the_search_began": "at its neighbour", "bonds_to_form": ["Si42–H81"]}, "outcome": "One saddle was found on the path.", "values": [{"quantity": "barrier", "definition": "The energy of the saddle less that of the path's start.", "eV": {"r²SCAN+rVV10": 0.02, "HSE06-D3(BJ)": 0.06, "rev-vdW-DF2": 0.03, "RPBE": 0.13, "ωB97M-V on a cluster": 0.08}, "agreement": "The slab's 3 methods with dispersion span 0.04 eV.", "zero_point_term_to_add_eV": {"r²SCAN+rVV10": 0.01}}, {"quantity": "saddle's energy from the gas", "definition": "The energy of the saddle less that of the reactants apart. It's negative where the saddle lies below the gas's level.", "eV": {"r²SCAN+rVV10": -0.05, "HSE06-D3(BJ)": 0.03, "rev-vdW-DF2": -0.04, "RPBE": 0.2, "ωB97M-V on a cluster": 0.06}, "agreement": "The slab's 3 methods with dispersion lie on both sides of zero, and span 0.08 eV. RPBE, without dispersion, has the opposite sign to r²SCAN+rVV10. ωB97M-V on a cluster has the opposite sign to r²SCAN+rVV10.", "zero_point_term_to_add_eV": {"r²SCAN+rVV10": 0.04}}, {"quantity": "reverse barrier", "definition": "The energy of the saddle less that of the path's end.", "eV": {"r²SCAN+rVV10": 0.97, "HSE06-D3(BJ)": 0.98, "rev-vdW-DF2": 1.08, "RPBE": 1.01, "ωB97M-V on a cluster": 1.02}, "agreement": "The slab's 3 methods with dispersion span 0.11 eV, or 11% of r²SCAN+rVV10's value.", "zero_point_term_to_add_eV": {"r²SCAN+rVV10": -0.15}}, {"quantity": "largest rise", "definition": "Each method's own largest rise from one state to a later one, between the reactants and the products, among the states that it calculated. In r²SCAN+rVV10 it's from the path's start to the saddle.", "eV": {"r²SCAN+rVV10": 0.02, "HSE06-D3(BJ)": 0.06, "rev-vdW-DF2": 0.03, "RPBE": 0.2, "ωB97M-V on a cluster": 0.08}, "agreement": "The slab's 3 methods with dispersion span 0.04 eV.", "zero_point_term_to_add_eV": {"r²SCAN+rVV10": 0.01}}, {"quantity": "adsorption energy", "definition": "The energy of the path's start less that of the reactants apart. It's negative where the gas binds, before it reacts. Only places near the reacting sites were searched.", "eV": {"r²SCAN+rVV10": -0.07, "HSE06-D3(BJ)": -0.02, "rev-vdW-DF2": -0.07, "RPBE": 0.08, "ωB97M-V on a cluster": -0.02}, "agreement": "The slab's 3 methods with dispersion agree on the sign, and span 0.05 eV. RPBE, without dispersion, has the opposite sign to r²SCAN+rVV10.", "zero_point_term_to_add_eV": {"r²SCAN+rVV10": 0.03}}, {"quantity": "reaction energy", "definition": "The energy of the path's end less that of the reactants apart. It's negative where the step releases energy. The product is the minimum in which this path ends, and may not be the lowest.", "eV": {"r²SCAN+rVV10": -1.02, "HSE06-D3(BJ)": -0.95, "rev-vdW-DF2": -1.12, "RPBE": -0.81, "ωB97M-V on a cluster": -0.96}, "agreement": "The slab's 3 methods with dispersion agree on the sign, and span 0.17 eV, or 17% of r²SCAN+rVV10's value. RPBE, without dispersion, has the same sign as r²SCAN+rVV10.", "zero_point_term_to_add_eV": {"r²SCAN+rVV10": 0.19}}], "rate_constants": {"about": "log₁₀ of rates in s⁻¹ over one saddle at one site, by harmonic transition-state theory. Each takes its method's energies, and r²SCAN+rVV10's quantum vibrations of the atoms that the zero-point terms cover, with those under 50 cm⁻¹ raised to that. The spread is that of the methods with dispersion. It isn't the whole error, since tunnelling, other paths, anharmonic motion and the other atoms' entropy are left out. None is given where a barrier is too low for the theory, or from a molecule that the method binds by under 3kT. They haven't been checked against measurements, and aren't rates of growth or etching.", "tables": [{"of": "From the gas over the saddle. It's for a free site and an ideal gas at 1 Torr, and holds while adsorbed molecules mostly desorb again. None is given where they would mostly fill the site.", "rates": [{"celsius": 25, "log10_per_second": {"r²SCAN+rVV10": 5.7, "HSE06-D3(BJ)": 4.3, "rev-vdW-DF2": 5.5, "RPBE": 1.4, "ωB97M-V on a cluster": 3.8}, "spread_in_decades": 1.9}, {"celsius": 250, "log10_per_second": {"r²SCAN+rVV10": 5.5, "HSE06-D3(BJ)": 4.7, "rev-vdW-DF2": 5.4, "RPBE": 3.1, "ωB97M-V on a cluster": 4.4}, "spread_in_decades": 1.1}, {"celsius": 600, "log10_per_second": {"r²SCAN+rVV10": 5.4, "HSE06-D3(BJ)": 5.0, "rev-vdW-DF2": 5.4, "RPBE": 4.0, "ωB97M-V on a cluster": 4.8}, "spread_in_decades": 0.6}]}, {"of": "Backwards from the path's end over the saddle.", "rates": [{"celsius": 25, "log10_per_second": {"r²SCAN+rVV10": -1.3, "HSE06-D3(BJ)": -1.4, "rev-vdW-DF2": -3.2, "RPBE": -1.9, "ωB97M-V on a cluster": -2.1}, "spread_in_decades": 1.9}, {"celsius": 250, "log10_per_second": {"r²SCAN+rVV10": 5.0, "HSE06-D3(BJ)": 4.9, "rev-vdW-DF2": 3.9, "RPBE": 4.6, "ωB97M-V on a cluster": 4.5}, "spread_in_decades": 1.1}, {"celsius": 600, "log10_per_second": {"r²SCAN+rVV10": 8.4, "HSE06-D3(BJ)": 8.4, "rev-vdW-DF2": 7.8, "RPBE": 8.2, "ωB97M-V on a cluster": 8.1}, "spread_in_decades": 0.6}]}]}, "states": {"about": "All of these are r²SCAN+rVV10's, unless a key names another method. An atom's number is its place in the cell, and a bonded neighbour is any atom within about 1.3 times the sum of the covalent radii, which at a saddle can be a mere contact. Energies count from the surface before the step, with any arriving gas far away. An imaginary wavenumber is from DFT's curvature along a direction that the optimiser's model gave, so its size is a lower limit. Stiff vibrations are the harmonic ones above 1300 cm⁻¹, of the atoms around the reacting bonds alone. Bader's charges are left out where their basins were doubtful, and on a slab with covalent bonds between like atoms, where their signs can mislead. Löwdin's are on another scale, and are too positive by the electrons that their orbitals miss, as their mean shows. Atoms' moments are Hirshfeld's. A slab's gap and edges are those of the whole thin slab at its k-points, surface states and underside included, so they aren't the material's own. Those points omit Γ, so they can overstate even the slab's gap, and serve only to compare states. The dipole is the whole cell's, and is positive where its positive end is on top.", "in_order": [{"state": "the surface before the step", "is": "a minimum", "bonded_neighbours_Å": {"Si42": "Si49 2.36, Si37 2.36, Si34 2.38, Ge50 2.41"}, "loewdin_charges_e": {"Si42": 0.01, "mean of all atoms": 0.04}, "gap_eV": {"r²SCAN+rVV10": 1.48, "HSE06-D3(BJ)": 1.89}, "band_edges_from_the_vacuum_eV": {"r²SCAN+rVV10": {"highest_filled": -6.31, "lowest_empty": -4.84}, "HSE06-D3(BJ)": {"highest_filled": -6.61, "lowest_empty": -4.72}}, "dipole_e_Å": -0.9}, {"state": "the arriving gas", "is": "an atom of H", "bonded_neighbours_Å": {"H81": "none"}, "loewdin_charges_e": {"H81": 0.0, "mean of all atoms": 0.0}, "moments_muB": {"molecule": 1.0, "H81": 1.0}}, {"state": "the path's start", "is": "a minimum", "energy_eV": -0.07, "lengths_Å": {"Si42–H81": 5.22}, "bonded_neighbours_Å": {"Si42": "Si49 2.36, Si37 2.37, Si34 2.38, Ge50 2.41", "H81": "none"}, "loewdin_charges_e": {"Si42": 0.01, "H81": -0.01, "mean of all atoms": 0.04}, "moments_muB": {"cell": 1.0, "H81": 0.9}, "gap_eV": {"r²SCAN+rVV10": 1.48, "HSE06-D3(BJ)": 1.89}, "dipole_e_Å": -0.92}, {"state": "the saddle", "is": "a saddle", "energy_eV": -0.05, "lengths_Å": {"Si42–H81": 4.21}, "imaginary_wavenumber_per_cm": 187, "bonded_neighbours_Å": {"Si42": "Si49 2.36, Si37 2.37, Si34 2.38, Ge50 2.41", "H81": "none"}, "loewdin_charges_e": {"Si42": 0.01, "H81": -0.03, "mean of all atoms": 0.04}, "moments_muB": {"cell": 1.0, "H81": 0.82}, "gap_eV": {"r²SCAN+rVV10": 1.48, "HSE06-D3(BJ)": 1.89}, "dipole_e_Å": -0.91}, {"state": "the path's end", "is": "a minimum", "energy_eV": -1.02, "lengths_Å": {"Si42–H81": 1.51}, "stiff_vibrations_per_cm": [2080], "bonded_neighbours_Å": {"Si42": "H81 1.51, Si49 2.37, Si34 2.40, Ge50 2.42", "H81": "Si42 1.51"}, "loewdin_charges_e": {"Si42": 0.1, "H81": -0.04, "mean of all atoms": 0.04}, "moments_muB": {"cell": 1.0, "Si37": 0.44}, "gap_eV": {"r²SCAN+rVV10": 0.76, "HSE06-D3(BJ)": 1.05}, "dipole_e_Å": -0.96, "other_bonds_since_the_reactants": "Si37–Si42 parted"}]}, "structures": {"about": "Positions in Å of the reacting groups and the atoms that hold them, with the vacuum along +z. The minima and saddles are r²SCAN+rVV10's. The slab is periodic in its plane, so two bonded atoms may be printed a cell apart.", "the path's start": "Si34 5.54 8.31 12.63; Si37 8.28 5.54 12.37; Si42 6.97 6.85 13.85; Si49 6.04 5.09 15.12; Ge50 8.81 7.78 15.09; H81 5.59 8.47 18.61", "the saddle": "Si34 5.54 8.31 12.64; Si37 8.28 5.55 12.38; Si42 6.97 6.85 13.87; Si49 6.04 5.07 15.12; Ge50 8.83 7.78 15.09; H81 5.54 8.28 17.56", "the path's end": "Si34 5.53 8.31 12.64; Si37 8.33 5.50 12.35; Si42 6.59 7.23 14.50; Si49 6.01 5.04 15.21; Ge50 8.85 7.78 15.15; H81 5.88 7.99 15.59"}, "notes_on_the_results": {"doubts": ["By the path's end, Si37–Si42 parted too. The search didn't ask for that, and the energies include it.", "Another proposed path, which might be lower, came to nothing in DFT. It reacted in another way first.", "At the saddle none of the step's own bonds is clearly forming or breaking: each is either well beyond a bond's length or little changed by the unstable mode, in which H81 moves most. So it's either a very loose saddle or that of another motion on the way, such as a group's turning. Values that rest on it are this path's, and a better path may lie lower."]}, "run_times": ["search for the step's paths with the learned potential PET-MAD and D3(BJ), 2 runs (81 atoms): 830 to 1,827 s each on 16 vCPUs (AMD EPYC).", "starts for a second search with the learned potential PET-MAD and D3(BJ), 2 runs (81 atoms): 111 to 148 s each on 8 vCPUs (AMD EPYC).", "searches for saddles and their ends with a learned potential, and not DFT, 2 runs (81 atoms): 38 to 50 s each on one shared H100.", "search for the lowest product with the learned potential PET-MAD and D3(BJ) (81 atoms): 221 s on 16 vCPUs (AMD EPYC).", "r²SCAN+rVV10 relaxation, with the learned potential PET-MAD choosing the steps, 3 runs (80 to 81 atoms): 36 to 376 s each on 16 vCPUs (AMD EPYC, AMD EPYC 9755, Intel Xeon).", "r²SCAN+rVV10 single point, with a search for lower electronic states, 6 runs (80 to 81 atoms): 76 to 536 s each on 16 vCPUs (AMD EPYC, Intel Xeon).", "r²SCAN+rVV10 relaxation of a molecule in the DFT code, with the learned potential PET-MAD choosing the steps (1 atoms): 36 s on 8 vCPUs (AMD EPYC).", "r²SCAN+rVV10 single point of a molecule in the DFT code, with a search for lower electronic states (1 atoms): 39 s on 8 vCPUs (AMD EPYC).", "single points on a second search's paths with the learned potential PET-MAD and D3(BJ) (81 atoms): 36 s on 4 vCPUs (AMD EPYC).", "r²SCAN+rVV10 search for saddles and their ends in the DFT code, with the learned potential PET-MAD choosing the steps (81 atoms): 18,222 s on 16 vCPUs (Intel Xeon 6975P-C).", "rev-vdW-DF2 single point of a molecule in the DFT code, with a search for lower electronic states (1 atoms): 11 s on 8 vCPUs (AMD EPYC).", "RPBE single point of a molecule in the DFT code, with a search for lower electronic states (1 atoms): 8 s on 8 vCPUs (AMD EPYC).", "HSE06-D3(BJ) single point of a molecule in the DFT code, with a search for lower electronic states (1 atoms): 8 s on 8 vCPUs (AMD EPYC).", "rev-vdW-DF2 single point, with a search for lower electronic states (80 atoms): 104 s on 16 vCPUs (Intel Xeon).", "RPBE single point, with a search for lower electronic states (80 atoms): 56 s on 16 vCPUs (AMD EPYC).", "HSE06-D3(BJ) single point, with a search for lower electronic states (80 atoms): 16 s on one H200.", "rev-vdW-DF2 single points on 3 structures in the DFT code, with a search for lower electronic states (81 atoms): 422 s on 16 vCPUs (Intel Xeon 6975P-C).", "RPBE single points on 3 structures in the DFT code, with a search for lower electronic states (81 atoms): 240 s on 16 vCPUs (Intel Xeon).", "HSE06-D3(BJ) single points on 3 structures in the DFT code, with a search for lower electronic states (81 atoms): 86 s on one H100.", "r²SCAN+rVV10 force constants by finite differences in the DFT code, 4 runs (80 to 81 atoms): 280 to 1,581 s each on 16 vCPUs (AMD EPYC, Intel Xeon).", "r²SCAN+rVV10 force constants by finite differences in the DFT code (1 atoms): 29 s on 8 vCPUs (AMD EPYC).", "single points of a molecule or a capped cluster in HSE06-D3(BJ), ωB97M-V, r²SCAN+rVV10, in a triple-zeta basis, in the DFT code, 5 runs (1 to 29 atoms): 4 to 378 s each on 8 vCPUs (AMD EPYC, Intel Xeon).", "search for open lines to the bond with the learned potential PET-MAD and D3(BJ) (81 atoms): 228 s on 16 vCPUs (AMD EPYC).", "r²SCAN+rVV10 search for a direct attack in the DFT code, with the learned potential PET-MAD choosing the steps, 5 runs (81 atoms): 1,078 to 14,168 s each on 16 vCPUs (AMD EPYC, Intel Xeon)."]}